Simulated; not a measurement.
{"formula": "Mg5ZnO6", "space_group": "C2/m", "property": "point defect", "of": {"defect": "Al on Mg's site", "site": ["Mg", "2a", 0, 0, 0]}, "method": {"name": "r²SCAN supercell at one k-point, searched from several starting structures in PBEsol, corrected for its size, and set against HSE06's band edges", "program": "VASP 6.6.1, with our DFT code for the band edges and the permittivity, and pydefect 0.10.1 for the correction"}, "notes": ["Charges from +1 to −1 were calculated, in a supercell of 96 atoms whose images lie 10.3 Å apart. There, at one mean-value k-point, away from Γ, VASP relaxed twelve defect structures with PBEsol, and then, with r²SCAN, the best at each charge that the defect held. A relaxation stops, often at its first step in the second functional, once it is predicted to gain under 4 meV more in the first or 8 meV in the second, and that gain is counted. One that runs out of steps may have up to 50 meV left. The size correction (after Kumagai and Oba) uses a static permittivity of 11.3 to 11.4 by axis. Of three sites it is on the one that is lowest at a charge of +1, by 0.03 and 0.08 eV in PBEsol. Its other charges were started only there, and on another site its levels may differ.", "The remaining notes are on the crystal's structure and ground state.", "The gap in r²SCAN is typically 20 to 30% too narrow, by our tests."], "caution": "Some of these results are doubtful; see the notes after them.", "structure": {"cell": {"a": 5.164, "b": 8.94, "c": 5.163, "beta": 109.51}, "sites": [["Mg", "2a", 0, 0, 0], ["Mg", "4g", 0, 0.3346, 0], ["Mg", "4h", 0, 0.1669, 0.5], ["Zn", "2d", 0, 0.5, 0.5], ["O", "4i", 0.2467, 0, 0.7535], ["O", "8j", 0.2472, 0.1687, 0.2479]], "relaxed_in": "r²SCAN", "starting_structure": "a calculated one from the Alexandria database"}, "values": {"host_band_gap_eV": 5.5, "stable_charges": [1, 0], "transition_levels": [{"charges": "+1/0", "above_valence_band_eV": 5.46, "below_conduction_band_eV": 0.04, "kind": "shallow donor"}], "formation_energy_with_fermi_level_at_valence_band_top_eV": {"+1": -2.51, "0": 2.95}, "formation_energy_with_fermi_level_in_mid_gap_eV": 0.24, "growth_for_these_energies": {"favours_the_defect": "most", "chemical_potentials_from_elements_at_0_K_eV": {"Al": -3.59, "Mg": -2.67}, "in_equilibrium_with": ["the phases into which the crystal would decompose, in its place", "elemental Zn", "solid MgO from the Materials Project", "solid ZnO from the Materials Project", "solid ZnAl₂O₄ from the Materials Project"]}}, "ground_state": {"method": "r²SCAN", "program": "our DFT code", "energy_above_hull_meV_per_atom": 15, "magnetic_order": "none"}, "notes_on_the_results": {"notes": ["Aligned by the mean electrostatic potential, HSE06's valence-band top lies 0.93 eV below r²SCAN's, and its conduction-band bottom 0.13 eV above r²SCAN's, whose gap is 4.44 eV with the supercell's settings. Unless it is said below, a deep level stays put while those edges move, so its depth changes by that edge's shift.", "The level (+1/0) is shallow: no deeper state of its electron was found by a search that began in PBEsol, and a hydrogen-like model with a calculated band mass of 0.35 free-electron masses binds it by roughly 0.037 eV.", "At a charge of +1, it has 6 O at 1.93 to 1.99 Å, where Mg had 6 O at 2.08 to 2.11 Å.", "These energies put the crystal 15 meV per atom above its competing phases of other formulas, which is within the functional's error, so it is taken as level with them, which narrows the chemical potentials' range or fixes them.", "At a charge of −1 the extra electrons spread widely from each of the search's usual starting structures that settled in PBEsol, whose conduction band lies too low. So four distorted starting structures were relaxed again at a k-point where that band lies 1.03 eV higher. None gave a settled structure with those electrons localised in the gap. A DX centre isn't ruled out.", "O₂ is taken as no richer than at 1000 K and 1 bar, and all else is at 0 K. With the Fermi level less than 2.51 eV above the valence-band top its energy is below zero, so it would form until it had pushed the Fermi level back.", "Only the nearest neighbours are listed, so longer bonds may be left out. HSE06 often makes so wide a gap too narrow, by a few tenths of an eV or, in the widest, by over 2 eV, so levels may lie further from one edge or both than is given, and one just inside the true gap may be missed. The edges' error also passes into the formation energies of charged states, and of those with a shallow or localised carrier."], "on_the_method": {"known_error": "Twenty donors' levels were 0.15 eV from measured ones on average, but the seven deeper than 0.1 eV were 0.4 off and the worst 1.4; formation energies were 0.5 eV off for Schottky and Frenkel pairs, nearly all in halides, and a like calculation of neutral oxygen vacancies was 0.8 eV off."}}, "run_times": {"this_property": ["Our DFT code, r²SCAN single point (12 atoms, 84 k-points): 6 s on 4 vCPUs (AMD EPYC).", "Our DFT code, HSE06 single point with band energies (12 atoms, 60 k-points, bands at 2 k-points): 35 s on 16 vCPUs (AMD EPYC).", "Our DFT code, r²SCAN single point with band energies (12 atoms, 192 k-points, bands at 4 k-points): 11 s on 4 vCPUs (AMD EPYC).", "Our DFT code, r²SCAN DFPT Γ-point phonons, permittivity and Born charges with their ground state (12 atoms, 84 k-points, further k-points of its own for the field's response): 22 s on 16 vCPUs (AMD EPYC).", "pydefect, finite-size charge corrections, 14 runs: 2 s each on 4 vCPUs (Intel Xeon), summing to 28 s.", "Its runs, timed or not, include those on the perfect crystal, and any on an element, but not those behind its hull of competing phases."]}}